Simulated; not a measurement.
{"formula": "RbF", "space_group": "Fm-3m", "property": "sound speeds, the Debye temperature, and rough estimates of the thermal conductivity", "method": {"name": "Christoffel's equation for sound, starting from the crystal as relaxed in vdW-DF-cx", "program": "VASP 6.6.1", "run_in": "vdW-DF-cx", "by_quantity": ["Debye temperature, longitudinal speed of sound, transverse speed of sound: vdW-DF-cx, from the elastic constants"], "in_general": "The elastic constants, from strained cells in the ground state's own method, give the speeds and the Debye temperature. Cahill's model gives the conductivity of a glass, and Slack's formula a rough one for the crystal, with no scattering calculated and the anharmonicity guessed from Poisson's ratio. In our test on 51 measured crystals, with r²SCAN's elastic constants, Slack's was typically off by a factor of 2.6, either way. The ground state's own program gives the stresses. Our own scripts fit the elastic constants to them, and apply the published formulas."}, "values": {"longitudinal_sound_speed_of_a_polycrystal_in_km/s": 3.44, "shear_sound_speed_of_a_polycrystal_in_km/s": 1.93, "Debye_mean_of_the_sound_speeds_in_km/s": 2.11, "highest_sound_speed_in_any_direction_in_km/s": 3.89, "lowest_sound_speed_in_any_direction_in_km/s": 1.62, "acoustic_impedance_of_a_polycrystal_in_MRayl": 13.2, "Debye_temperature_from_the_elastic_constants_in_K": 222, "least_lattice_thermal_conductivity_at_300_K_by_Cahill's_model_in_W/(m_K)": 0.49, "lattice_thermal_conductivity_at_300_K_by_Slack's_formula_in_W/(m_K)": 4.2}, "structure": {"cell": {"a": 5.655}, "sites": [["Rb", "4a", 0, 0, 0], ["F", "4b", 0.5, 0.5, 0.5]], "relaxed_in": "vdW-DF-cx", "starting_structure": "a measured one from the Crystallography Open Database"}, "notes_on_the_results": {"notes": ["Sound, from the elastic constants by VASP's vdW-DF-cx: in a polycrystal 3.44 km/s lengthwise and 1.93 in shear, from a bulk modulus of 26.3 GPa, a shear modulus of 14.3 GPa and a density of 3.84 g/cm³. Its acoustic impedance is 13.2 MRayl.", "The three waves' speeds in km/s are 3.89, 1.62 and 1.62 along a. Over all directions they range from 1.62 to 3.89.", "Debye temperature: 222 K, from a mean speed of 2.11 km/s, which is over the single crystal's directions and weights the slowest waves most.", "Cahill's model gives 0.49 W/(m K) at 300 K for the conductivity that its lattice would have as a glass, which is roughly the least that it could have.", "Slack's formula gives 4.2 W/(m K) at 300 K, for 2 atoms in the primitive cell and a Grüneisen parameter of 1.60, which is only guessed from Poisson's ratio, 0.27. No scattering of phonons was calculated."]}, "run_times": {"this_calculation": ["The learned potential PET-OMat, finite-difference Hessian to precondition DFT's relaxation, 2 runs (2 atoms): 1 s each on 4 vCPUs (AMD EPYC).", "VASP, vdW-DF-cx relaxation in a fixed cell for the elastic constants, 2 runs (2 atoms, 432 k-points, 1 step): 23 to 30 s each on 16 vCPUs.", "Together these used 14 vCPU-minutes."]}}